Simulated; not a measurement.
{"formula": "C12H10Br2Se2", "space_group": "P2_1", "property": "electric field gradients and quadrupole couplings", "method": {"name": "r²SCAN+rVV10", "program": "dft", "known_error": "In our tests on 74 crystals, 83 quadrupole couplings of various elements lay typically 10% from the measured ones, and within 25% four times in five, though small ones can be far off."}, "notes": ["The gradients are for atoms at rest. Vzz is the tensor's principal value of largest size. A coupling is the size of eQVzz/h, for the isotope's tabulated quadrupole moment Q (Stone, IAEA, INDC(NDS)-0833, 2021). A site's number counts its element's sites in the structure's order.", "Our tests had no ²H. Where water or a CH₃, NH₃ or NH₄ group turns, a measured coupling is an average, and can be far smaller."], "caution": "Some of these results are doubtful; see the notes after them.", "values": {"sites": {"C1": {"Vzz_1e21_V_per_m2": 2.92, "asymmetry": 0.18}, "C2": {"Vzz_1e21_V_per_m2": 3.15, "asymmetry": 0.08}, "C3": {"Vzz_1e21_V_per_m2": 3.08, "asymmetry": 0.1}, "C4": {"Vzz_1e21_V_per_m2": 3.03, "asymmetry": 0.2}, "C5": {"Vzz_1e21_V_per_m2": -2.78, "asymmetry": 0.35}, "C6": {"Vzz_1e21_V_per_m2": 3.27, "asymmetry": 0.05}, "C7": {"Vzz_1e21_V_per_m2": 3.47, "asymmetry": 0.02}, "C8": {"Vzz_1e21_V_per_m2": -2.82, "asymmetry": 0.19}, "C9": {"Vzz_1e21_V_per_m2": 3.01, "asymmetry": 0.22}, "C10": {"Vzz_1e21_V_per_m2": 3.1, "asymmetry": 0.11}, "C11": {"Vzz_1e21_V_per_m2": 3.18, "asymmetry": 0.07}, "C12": {"Vzz_1e21_V_per_m2": 2.98, "asymmetry": 0.17}, "H1": {"Vzz_1e21_V_per_m2": 2.83, "asymmetry": 0.06, "isotope": "2H", "quadrupole_coupling_size_MHz": 0.195, "highest_NQR_line_MHz": 0.15}, "H2": {"Vzz_1e21_V_per_m2": 2.84, "asymmetry": 0.06, "isotope": "2H", "quadrupole_coupling_size_MHz": 0.196, "highest_NQR_line_MHz": 0.15}, "H3": {"Vzz_1e21_V_per_m2": 2.84, "asymmetry": 0.05, "isotope": "2H", "quadrupole_coupling_size_MHz": 0.196, "highest_NQR_line_MHz": 0.15}, "H4": {"Vzz_1e21_V_per_m2": 2.88, "asymmetry": 0.07, "isotope": "2H", "quadrupole_coupling_size_MHz": 0.199, "highest_NQR_line_MHz": 0.153}, "H5": {"Vzz_1e21_V_per_m2": 2.84, "asymmetry": 0.05, "isotope": "2H", "quadrupole_coupling_size_MHz": 0.197, "highest_NQR_line_MHz": 0.15}, "H6": {"Vzz_1e21_V_per_m2": 2.84, "asymmetry": 0.04, "isotope": "2H", "quadrupole_coupling_size_MHz": 0.196, "highest_NQR_line_MHz": 0.149}, "H7": {"Vzz_1e21_V_per_m2": 2.84, "asymmetry": 0.05, "isotope": "2H", "quadrupole_coupling_size_MHz": 0.196, "highest_NQR_line_MHz": 0.15}, "H8": {"Vzz_1e21_V_per_m2": 2.9, "asymmetry": 0.06, "isotope": "2H", "quadrupole_coupling_size_MHz": 0.2, "highest_NQR_line_MHz": 0.153}, "H9": {"Vzz_1e21_V_per_m2": 2.8, "asymmetry": 0.07, "isotope": "2H", "quadrupole_coupling_size_MHz": 0.194, "highest_NQR_line_MHz": 0.149}, "H10": {"Vzz_1e21_V_per_m2": 2.85, "asymmetry": 0.06, "isotope": "2H", "quadrupole_coupling_size_MHz": 0.197, "highest_NQR_line_MHz": 0.151}, "Se1": {"Vzz_1e21_V_per_m2": 46.1, "asymmetry": 0.94}, "Se2": {"Vzz_1e21_V_per_m2": -71.8, "asymmetry": 0.72}, "Br1": {"Vzz_1e21_V_per_m2": 69.6, "asymmetry": 0.03, "Vzz_axis": "towards a neighbouring Se", "isotope": "79Br", "quadrupole_coupling_size_MHz": 519, "highest_NQR_line_MHz": 260}, "Br2": {"Vzz_1e21_V_per_m2": 30.6, "asymmetry": 0.84, "Vzz_axis": "towards a neighbouring Se", "isotope": "79Br", "quadrupole_coupling_size_MHz": 229, "highest_NQR_line_MHz": 127}}}, "structure": {"cell": {"a": 6.015, "b": 7.017, "c": 15.479, "beta": 91.19}, "sites": [["C", "2a", 0.0089, -0.0019, 0.4336], ["C", "2a", 0.0688, 0, 0.5208], ["C", "2a", 0.0892, 0.2782, 0.0074], ["C", "2a", 0.0926, 0.2674, 0.9177], ["C", "2a", 0.1611, 0.0611, 0.3735], ["C", "2a", 0.2593, 0.3717, 0.0525], ["C", "2a", 0.2785, 0.0642, 0.5467], ["C", "2a", 0.2645, 0.3555, 0.8737], ["C", "2a", 0.3693, 0.1316, 0.3988], ["C", "2a", 0.427, 0.1322, 0.4863], ["C", "2a", 0.4311, 0.4579, 0.0081], ["C", "2a", 0.4328, 0.4525, 0.9184], ["H", "2a", 0.0369, 0.6909, 0.1174], ["H", "2a", 0.0464, 0.712, 0.9584], ["H", "2a", 0.0478, 0.4506, 0.4316], ["H", "2a", 0.1542, 0.4477, 0.5865], ["H", "2a", 0.2581, 0.3794, 0.1224], ["H", "2a", 0.3266, 0.0613, 0.6145], ["H", "2a", 0.4113, 0.6853, 0.4927], ["H", "2a", 0.4356, 0.0221, 0.1163], ["H", "2a", 0.4843, 0.1832, 0.351], ["H", "2a", 0.4367, 0.0311, 0.9567], ["Se", "2a", 0.094, 0.0469, 0.252], ["Se", "2a", 0.2702, 0.3417, 0.7493], ["Br", "2a", 0.1151, 0.8429, 0.7588], ["Br", "2a", 0.3437, 0.6764, 0.2565]], "relaxed_in": "r²SCAN+rVV10", "starting_structure": "a measured one from the Crystallography Open Database"}, "ground_state": {"method": "r²SCAN+rVV10", "program": "dft", "energy_above_hull_meV_per_atom": 154, "magnetic_order": "none"}, "notes_on_the_results": {"notes": ["By Löwdin's projections, Br1's p orbital along the axis of Vzz holds 1.31 electrons, and the two across it 1.96 each on average; Br2's p orbital along the axis of Vzz holds 1.56 electrons, and the two across it 1.88 each on average. These counts move charge from anions to cations, so they compare only between sites with like neighbours, and to about 0.03 electron. In our tests such counts followed large changes of a gradient, but not always those of about 10%.", "Where the asymmetry is near 1, Vzz's sign and axis say little.", "The remaining notes are on the crystal's structure and ground state.", "In our tests on crystals of molecules, so narrow a gap in r²SCAN+rVV10 was typically 25 to 40% narrower than HSE06's, which may itself be too narrow."]}, "run_times": {"this_property": ["r²SCAN+rVV10 single point with electric field gradients (52 atoms, 60 k-points): 26 s on 16 vCPUs (AMD EPYC).", "r²SCAN+rVV10 single point (52 atoms, 60 k-points): 47 s on 16 vCPUs (AMD EPYC).", "Together these used 19 vCPU-minutes."]}}